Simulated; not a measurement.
{"formula": "ZnB4O7", "space_group": "Cmcm", "property": "Seebeck coefficient against doping and temperature", "of": {"carriers": "holes"}, "method": {"name": "Boltzmann equation at a constant relaxation time, on HSE06's bands with spin–orbit coupling, as our own script fitted them to its levels and r²SCAN's", "program": "The DFT code and BoltzTraP2 26.3.1"}, "notes": ["BoltzTraP2 interpolated the bands from 146 k-points that symmetry leaves distinct, and misses further points near the edges by about 2 meV.", "Each mass is that of one parabolic band with as many holes and the same conductivity or Seebeck coefficient.", "The values without an axis are for grains of all orientations side by side.", "While one sign of carrier conducts, the coefficient depends on how the relaxation time changes with energy, and not on its length. The second set of values has scattering in proportion to the density of states, which in doped crystals missed measurements by more, nearly always falling short, and sometimes had the wrong sign.", "The highest power factor is sought among the dopings of 10¹⁷ to 10²¹ per cm³ that give the coefficient the carriers' own sign, and leave the Fermi level within 0.5 eV of the gap.", "Doping only moves the Fermi level in the static crystal's bands, which is crude at 10²¹ per cm³. Phonon drag and polarons are left out, and whether the crystal can be so doped or so heated isn't calculated.", "The remaining notes are on the crystal's structure and ground state.", "A real form can lie above another if it is made at high pressure or temperature. DFT can also misrank two forms, as r²SCAN puts rutile above anatase, and hcp Co above bcc.", "The gap in r²SCAN is typically 20 to 30% too narrow, by our tests."], "caution": "Some of these results are doubtful; see the notes after them.", "values": {"net_doping_per_cm3": [1e+18, 1e+19, 1e+20, 1e+21], "seebeck_coefficient_microvolt_per_K": {"300 K": [602, 405, 214, 66], "600 K": [691, 493, 298, 122], "900 K": [744, 546, 349, 164]}, "seebeck_coefficient_with_scattering_by_density_of_states_microvolt_per_K": {"300 K": [550, 353, 167, 32], "600 K": [635, 437, 242, 69], "900 K": [685, 486, 289, 102]}, "seebeck_coefficient_by_axis_microvolt_per_K": {"a": {"300 K": [604, 407, 216, 72], "600 K": [694, 496, 300, 122], "900 K": [743, 544, 347, 158]}, "b": {"300 K": [604, 406, 215, 74], "600 K": [697, 499, 304, 130], "900 K": [750, 552, 355, 169]}, "c": {"300 K": [600, 402, 210, 50], "600 K": [680, 482, 286, 108], "900 K": [736, 538, 341, 160]}}, "conductivity_over_relaxation_time_1e18_per_ohm_m_s": {"300 K": [0.019, 0.19, 1.9, 16], "600 K": [0.017, 0.17, 1.6, 14], "900 K": [0.014, 0.14, 1.3, 12]}, "conductivity_over_relaxation_time_by_axis_1e18_per_ohm_m_s": {"a": {"300 K": [0.013, 0.13, 1.3, 12], "600 K": [0.012, 0.12, 1.2, 10], "900 K": [0.0099, 0.099, 0.97, 8.5]}, "b": {"300 K": [0.025, 0.25, 2.5, 22], "600 K": [0.023, 0.23, 2.3, 20], "900 K": [0.019, 0.19, 1.9, 17]}, "c": {"300 K": [0.018, 0.18, 1.8, 14], "600 K": [0.015, 0.15, 1.5, 12], "900 K": [0.012, 0.12, 1.1, 9.5]}}, "fermi_level_below_the_valence_band_top_eV": {"300 K": [-0.12, -0.06, 0.01, 0.14], "600 K": [-0.29, -0.17, -0.05, 0.12], "900 K": [-0.49, -0.32, -0.13, 0.08]}, "conductivity_mass_in_electron_masses": {"300 K": [1.5, 1.5, 1.5, 1.8], "600 K": [1.7, 1.7, 1.7, 2.0], "900 K": [2.1, 2.1, 2.1, 2.4]}, "seebeck_mass_in_electron_masses": {"300 K": [2.3, 2.3, 2.3, 2.3], "600 K": [2.3, 2.3, 2.3, 2.3], "900 K": [2.3, 2.3, 2.3, 2.3]}, "highest_power_factor_over_relaxation_time_1e10_W_per_m_K2_s": {"300 K": 9.6, "600 K": 22, "900 K": 32}, "doping_at_that_power_factor_per_cm3": {"300 K": 3e+20, "600 K": 6e+20, "900 K": 9e+20}, "seebeck_coefficient_at_that_power_factor_microvolt_per_K": {"300 K": 140, "600 K": 156, "900 K": 170}, "gap_of_these_bands_eV": 7.74}, "structure": {"cell": {"a": 10.813, "b": 6.482, "c": 5.163}, "sites": [["Zn", "4c", 0, 0.2335, 0.25], ["B", "8e", 0.2977, 0, 0], ["B", "8g", 0.1174, 0.8079, 0.25], ["O", "4c", 0, 0.9218, 0.25], ["O", "8g", 0.2202, 0.976, 0.25], ["O", "16h", 0.1279, 0.317, 0.5219]], "relaxed_in": "r²SCAN", "starting_structure": "a calculated one from the Materials Project"}, "ground_state": {"method": "r²SCAN", "program": "dft", "energy_above_hull_meV_per_atom": 22, "magnetic_order": "none"}, "notes_on_the_results": {"notes": ["The bands are r²SCAN's, corrected by a fit to HSE06's own levels at 42 k-points. Near the edges the fit misses a point that is left out of it by about 3 meV, on average.", "The bands have a gap of 7.74 eV, against a gap of 6.36 eV in r²SCAN with spin–orbit coupling.", "Within 0.3 eV of their top, the valence bands have maxima at a point near k = (0, 0, 0.28) (2 valleys) and at a point near k = (0.01, 0.57, 0) (2 valleys, 0.29 eV lower). Here k is in the reciprocal axes of the conventional cell. Valleys with a barrier of under 15 meV between them count as one.", "The remaining notes are on the crystal's structure and ground state.", "The crystal lies 22 meV per atom above another structure of this formula, one from the Materials Project in space group Pbca."], "on_the_method": {"known_error": "In our only tests with gaps over 1 eV in r²SCAN, on three oxides and TiCoSb, whose gaps reach 2.2 eV, it fell short of all 14 measured coefficients, typically by a third."}}, "run_times": {"this_property": ["r²SCAN+SOC single point with band energies, 4 runs (24 atoms, 75 k-points): from 10 s (bands at 12 k-points) to 34 s (bands at 104 k-points) on 16 vCPUs (AMD EPYC), summing to 90 s.", "Gaussian-process model of a hybrid's correction to the bands, 3 runs: 1 s each on 4 vCPUs (Intel Xeon), summing to 3 s.", "HSE06+SOC single point with band energies, 3 runs (24 atoms, 36 k-points, light settings): from 2.2 min (bands at 12 k-points) to 3.2 min (bands at 9 k-points) on 16 vCPUs (AMD EPYC), summing to 7.9 min.", "BoltzTraP2, band interpolation and Boltzmann transport (24 atoms, 10 bands, 146 irreducible k-points): 6 s on 4 vCPUs (Intel Xeon).", "BoltzTraP2, band interpolation and search for valleys (24 atoms, 10 bands, 146 irreducible k-points): 2 s on 4 vCPUs (Intel Xeon).", "Together these used 2.5 vCPU-hours."]}}